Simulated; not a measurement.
{"formula": "RbPCl4", "space_group": "C2/m", "property": "refractive index and optical absorption", "method": {"name": "r²SCAN+rVV10 by independent particles, moved to HSE06's gap, without excitons, local fields, phonons or spin–orbit coupling", "program": "dft", "known_error": "In our tests on 54 crystals with direct gaps over 1.2 eV, it missed the refractive index measured below the gap by 3% on average, while Abbe numbers were about a quarter too high, and absorption near the edge was often only half the measured."}, "notes": ["Local fields would lower the index and the absorption most for light polarised perpendicular to its layers. In our tests on four layered semiconductors, that index less the one within the layers was 0.2 to 0.6 too high, so a large birefringence may be half the real one, and a small one many times too small or of the wrong sign.", "The onsets rest on HSE06's gap, which is too narrow in such halides, and leave out excitons, which lower a real edge and so take back part of that error. In our tests on five, that gap lay from 1.5 eV under the measured edge of absorption to 0.3 above it.", "The remaining notes are on the crystal's structure and ground state.", "The gap of a halide in r²SCAN+rVV10 is typically 25 to 35% too narrow, by our tests."], "caution": "The crystal's structure or ground state is in some doubt; see the notes after the results.", "structure": {"cell": {"a": 9.262, "b": 7.544, "c": 11.55, "beta": 109.33}, "sites": [["Rb", "4i", 0.1817, 0, 0.8848], ["P", "4i", 0.4635, 0, 0.7546], ["Cl", "4g", 0, 0.2636, 0], ["Cl", "4i", 0.3016, 0, 0.1909], ["Cl", "8j", 0.0798, 0.2874, 0.3683]], "relaxed_in": "r²SCAN+rVV10", "starting_structure": "a calculated one from the Alexandria database"}, "values": {"refractive_index_at_long_wavelengths": 1.72, "electronic_permittivity": 2.95, "refractive_index_at_589_nm": 1.76, "refractive_index_at_589_nm_by_polarisation": {"at 21° from a": 1.68, "along b": 1.78, "at 40° from c": 1.8}, "birefringence_at_long_wavelengths": 0.101, "birefringence_at_589_nm": 0.118, "abbe_number": 26, "onset_of_direct_absorption_at_1_per_μm_eV": 4.55, "onset_above_band_gap_eV": 0.13, "onset_of_direct_absorption_at_10_per_μm_eV": 4.79, "direct_absorption_at_589_nm_per_μm": 0, "efficiency_of_an_ideal_solar_cell_0.5_μm_thick_by_direct_absorption_percent": 0.0}, "ground_state": {"method": "r²SCAN+rVV10", "program": "dft", "energy_above_hull_meV_per_atom": 60, "magnetic_order": "none"}, "notes_on_the_results": {"notes": ["Every transition is moved up by 0.89 eV, which makes the least direct gap 4.44 eV, as in HSE06. That is also its band gap, to within 0.02 eV.", "The transition across r²SCAN+rVV10's least direct gap, at Γ, is weak: its Kane energy 2|p|²/m is 0.13 eV, as a mean over polarisations. The first transition at that point whose mean Kane energy is 1 eV or more lies 1.23 eV higher.", "Some polarisation reaches 1 per μm at 4.47 eV, and at 4.77 eV all of them do, a spread of 0.30 eV. The first polarisation lies along b and the last at 12° from a, 90° apart.", "Up to 11 eV, the mean ε₂, smoothed by 0.1 eV, has peaks of 4.1 at 5.5 eV, 1.6 at 7.0 eV, 1.8 at 8.1 eV and 7.7 at 10.4 eV.", "The remaining notes are on the crystal's structure and ground state.", "The crystal's relaxation moved far from the starting structure."]}, "run_times": {"this_property": ["HSE06 single point with band energies (12 atoms, 16 k-points, bands at 4 k-points): 17 s on 16 vCPUs (Intel Xeon).", "r²SCAN+rVV10 single point with independent-particle optics (12 atoms, 48 k-points, 109 bands, k·p interpolation between the k-points): 55 s on 4 vCPUs (Intel Xeon).", "r²SCAN+rVV10 single point with independent-particle optics (12 atoms, 48 k-points, 1 k-point for the optics, 32 empty bands): 37 s on 4 vCPUs (Intel Xeon).", "Together these used 11 vCPU-minutes."]}}